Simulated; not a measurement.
{"material": "PdBi₂ on β-Ga₂O₃(001)", "family": "contacts to zinc oxide and gallium oxide", "design": {"semiconductor": "beta-Ga2O3", "face": "(001)", "contact": "PdBi2"}, "name": "PdBi₂ on β-Ga₂O₃(001)", "semiconductor": "beta-Ga2O3", "semiconductor_face": "(001)", "contact": "PdBi2", "contact_structure": "relaxed from COD 9012855", "contact_space_group": "C2/m", "spin": "none, so any magnetic order is left out", "terminating_element": null, "segregated_element": null, "method": "Periodic cells of alternating semiconductor and contact, each with two interfaces and its own orientation of the contact, which takes the strain. The learned potential PET-MAD chose each cell's endings and arrangement. The DFT code then relaxed all but the semiconductor's middle in r²SCAN (PAW, 480 eV). A barrier joins r²SCAN's Fermi level to the bulk's HSE06 band edges through the electrostatic potential in that middle. It and the interface energy are means of the cell's two interfaces. The interface energy is against the bulk semiconductor and the strained contact, whose strain energy is the learned potential's, at the chemical potentials given, which are in the middle of any range that is left free, and against the pure element for any added atoms. That with no reservoir has each cell at the potentials that favour it least, of those that the two crystals allow. A relaxation has settled once its forces are under 0.12 eV/Å and the next step promises under 0.03 eV, or once they are under 0.35 eV/Å and two steps have gained under 0.03 eV.", "check_against_measurements": {"summary": "This method failed its comparison with measurements on such contacts. Against published electron barriers of 28 contacts on ZnO and β-Ga₂O₃, it was 0.57 eV off (root mean square), and 0.28 eV too low on average. The difference between two contacts was 0.75 eV off, which is worse than the 0.25 eV of predicting none, as it makes barriers vary with the metal far more than measured ones do. Compounds and interface energies are unchecked. That comparison came before the search was made to favour stoichiometric faces, and a rerun of most of its cases was still worse than predicting none. The calculated gaps of ZnO and β-Ga₂O₃ are only 2.50 and 4.19 eV, against a measured 3.35 (as quoted in Allen's thesis, University of Canterbury, 2008) and 4.88 (as quoted by Mock et al., Physical Review B 96, 245205, 2017), so hole barriers are probably too low. So these values are this method's, and aren't known to be a real contact's.", "properties": {}}, "notes": ["every interface is clean and at 0 K; the search lets the outer 3 to 4 Å of each crystal mix, which for a reactive metal can take up most or all of the contact, as that may be only 11 Å thick", "the search is short and can miss the lowest arrangement, and the barriers have no image lowering or band bending", "the k-mesh is shifted to leave out the zone's centre, so states at a band's very edge aren't sampled; a negative barrier means that the Fermi level lies in the band, and its size is rough", "in choosing the cells, any more or less O than a stoichiometric face has was priced at whichever end of the semiconductor's range of chemical potentials favours it least"], "caution": "Some of these results are doubtful; see the notes after them.", "electron_barrier_eV": 1.16, "hole_barrier_eV": 3.02, "hse06_band_gap_eV": 4.19, "interface_energy_J_per_m2": 1.42, "interface_energy_with_no_reservoir_J_per_m2": 1.46, "values_are": "means over the cells", "cells_without_a_result": 0, "barrier_standard_error_eV": 0.15, "barrier_standard_error_is": "from the difference between a cell's two interfaces", "chemical_potentials_against_the_elements_eV": {"Ga": -2.61, "O": -1.74, "Pd": -0.3, "Bi": -0.15}, "cells": [{"contact_face": "(31-1)", "contact_strains_percent": [6.7, -3.5], "area_angstrom2": 55.9, "formula": "Bi20Ga48O72Pd10", "electron_barrier_eV": 1.24, "hole_barrier_eV": 2.95, "interface_energy_J_per_m2": 1.37, "k_mesh": [4, 4, 1], "largest_force_eV_per_angstrom": 0.095, "relaxation_settled": true, "thickest_mixed_layer_angstrom": 0.0, "contact_atoms": 30, "contact_atoms_over_3.6_angstrom_from_the_semiconductors": 18, "structure_from_the_learned_potential": {"lattice_angstrom": [[4.557, 6.128, 0.0], [-4.557, 6.128, 0.0], [0.728, 1.885, 37.303]], "species": ["Bi", "Bi", "Pd", "Pd", "Bi", "Bi", "Bi", "Pd", "Bi", "O", "O", "O", "Ga", "Ga", "Ga", "O", "O", "O", "Ga", "Ga", "Ga", "O", "O", "O", "O", "O", "O", "Ga", "Ga", "Ga", "O", "O", "O", "Ga", "Ga", "Ga", "O", "O", "O", "O", "O", "O", "Ga", "Ga", "Ga", "O", "O", "O", "Ga", "Ga", "Ga", "O", "O", "O", "O", "O", "O", "Ga", "Ga", "Ga", "O", "O", "O", "Ga", "Ga", "Ga", "O", "O", "O", "O", "O", "O", "Ga", "Ga", "Ga", "O", "O", "O", "Ga", "Ga", "Ga", "O", "O", "O", "O", "O", "O", "Ga", "Ga", "Ga", "O", "O", "O", "Ga", "Ga", "Ga", "O", "O", "O", "O", "O", "O", "Ga", "Ga", "Ga", "O", "O", "O", "Ga", "Ga", "Ga", "O", "O", "O", "O", "O", "O", "Ga", "Ga", "Ga", "O", "O", "O", "Ga", "Ga", "Ga", "O", "O", "O", "Bi", "Pd", "Bi", "Bi", "Bi", "Pd", "Pd", "Bi", "Bi", "Bi", "Pd", "Bi", "Bi", "Pd", "Bi", "Bi", "Pd", "Bi", "Bi", "Pd", "Bi"], "cartesian_positions_angstrom": [[-0.129, 9.611, -15.647], [0.887, 4.268, -15.847], [-1.897, 4.212, -15.616], [-2.999, 6.552, -12.729], [-0.189, 7.006, -12.784], [3.329, 6.28, -12.772], [1.654, 3.301, -12.823], [-0.132, 9.839, -12.754], [-1.96, 3.915, -12.82], [0.002, 6.269, -10.703], [-3.026, 6.243, -10.636], [3.044, 6.247, -10.657], [-0.008, 9.546, -10.278], [1.519, 3.337, -10.085], [-1.541, 3.372, -10.101], [1.495, 8.501, -9.894], [-0.03, 2.36, -9.895], [-1.491, 8.506, -9.83], [-1.519, 6.585, -9.524], [0.026, 0.431, -9.508], [1.501, 6.597, -9.518], [-0.004, 10.797, -8.855], [1.508, 4.7, -8.835], [-1.506, 4.696, -8.813], [0.001, 6.747, -8.11], [3.037, 6.746, -8.119], [-3.045, 6.745, -8.087], [3.042, 4.85, -7.424], [-3.043, 4.851, -7.414], [-0.002, 4.862, -7.395], [1.526, 9.067, -7.118], [0.0, 2.94, -7.119], [-1.528, 9.073, -7.099], [-0.002, 8.088, -6.806], [3.04, 8.071, -6.796], [-3.041, 8.076, -6.782], [-1.524, 5.218, -6.26], [-0.003, 11.337, -6.269], [1.523, 5.216, -6.266], [3.04, 7.606, -5.029], [0.0, 7.613, -5.035], [-3.041, 7.603, -5.021], [-1.519, 4.751, -4.484], [0.0, 10.878, -4.484], [1.519, 4.751, -4.484], [-1.519, 9.885, -4.196], [0.0, 3.757, -4.196], [1.519, 9.885, -4.196], [-1.519, 7.976, -3.866], [0.0, 1.848, -3.866], [1.519, 7.976, -3.866], [-1.519, 6.085, -3.178], [0.0, 12.213, -3.178], [1.519, 6.085, -3.178], [3.038, 8.141, -2.462], [0.0, 8.141, -2.462], [-3.038, 8.141, -2.462], [3.038, 6.251, -1.775], [0.0, 6.251, -1.775], [-3.038, 6.251, -1.775], [3.038, 4.341, -1.445], [0.0, 4.341, -1.445], [-3.038, 4.341, -1.445], [-1.519, 3.348, -1.156], [0.0, 9.476, -1.156], [1.519, 3.348, -1.156], [-1.519, 6.604, -0.616], [0.0, 0.476, -0.616], [1.519, 6.604, -0.616], [-1.519, 2.88, 0.616], [0.0, 9.008, 0.616], [1.519, 2.88, 0.616], [-1.519, 6.136, 1.156], [0.0, 0.008, 1.156], [1.519, 6.136, 1.156], [3.038, 5.143, 1.445], [0.0, 5.143, 1.445], [-3.038, 5.143, 1.445], [-1.519, 9.361, 1.775], [0.0, 3.233, 1.775], [1.519, 9.361, 1.775], [-1.519, 7.471, 2.462], [0.0, 1.343, 2.462], [1.519, 7.471, 2.462], [-1.519, 3.399, 3.178], [0.0, 9.527, 3.178], [1.519, 3.399, 3.178], [3.038, 7.636, 3.866], [0.0, 7.636, 3.866], [-3.038, 7.636, 3.866], [3.038, 5.727, 4.196], [0.0, 5.727, 4.196], [-3.038, 5.727, 4.196], [-1.519, 4.734, 4.484], [0.0, 10.861, 4.484], [1.519, 4.734, 4.484], [-1.517, 8.01, 5.021], [-0.0, 1.871, 5.036], [1.518, 8.006, 5.03], [-1.524, 4.27, 6.266], [0.002, 10.405, 6.27], [1.523, 4.268, 6.261], [-1.515, 7.536, 6.782], [1.518, 7.541, 6.796], [0.003, 1.396, 6.806], [-3.029, 6.539, 7.098], [0.0, 6.544, 7.117], [3.033, 6.544, 7.117], [0.001, 4.622, 7.396], [3.042, 4.632, 7.414], [-3.043, 4.634, 7.424], [-1.514, 8.867, 8.087], [-0.002, 2.738, 8.11], [1.521, 8.866, 8.118], [1.504, 4.789, 8.814], [-1.51, 4.785, 8.836], [0.002, 10.943, 8.856], [-1.5, 2.888, 9.518], [-0.027, 9.052, 9.505], [1.516, 2.9, 9.526], [-3.067, 7.106, 9.831], [0.03, 7.126, 9.893], [3.062, 7.112, 9.896], [1.54, 6.113, 10.101], [-1.519, 6.15, 10.082], [0.007, 12.195, 10.275], [1.515, 9.366, 10.655], [-1.532, 9.367, 10.636], [-0.001, 3.215, 10.707], [1.984, 5.562, 12.812], [0.152, 11.888, 12.743], [-1.631, 6.165, 12.821], [1.245, 9.312, 12.769], [0.195, 2.456, 12.783], [-1.549, 9.048, 12.728], [1.91, 5.244, 15.609], [-0.872, 5.187, 15.855], [-1.556, 8.757, 15.425], [0.151, 12.102, 15.642], [0.299, 2.668, 16.071], [2.127, 8.031, 16.162], [1.649, 4.62, 18.269], [-1.123, 3.857, 18.411], [0.609, 10.023, 18.668], [0.136, 1.314, 18.626], [1.875, 7.483, 18.892], [-0.896, 6.723, 19.029], [-1.379, 3.303, 21.138], [0.444, 8.672, 21.224], [2.303, 2.586, 21.878]]}, "structure_relaxed_in_r2scan": {"lattice_angstrom": [[4.557, 6.128, 0.0], [-4.557, 6.128, 0.0], [0.659, 2.048, 37.384]], "species": ["Bi", "Bi", "Pd", "Pd", "Bi", "Bi", "Bi", "Pd", "Bi", "O", "O", "O", "Ga", "Ga", "Ga", "O", "O", "O", "Ga", "Ga", "Ga", "O", "O", "O", "O", "O", "O", "Ga", "Ga", "Ga", "O", "O", "O", "Ga", "Ga", "Ga", "O", "O", "O", "O", "O", "O", "Ga", "Ga", "Ga", "O", "O", "O", "Ga", "Ga", "Ga", "O", "O", "O", "O", "O", "O", "Ga", "Ga", "Ga", "O", "O", "O", "Ga", "Ga", "Ga", "O", "O", "O", "O", "O", "O", "Ga", "Ga", "Ga", "O", "O", "O", "Ga", "Ga", "Ga", "O", "O", "O", "O", "O", "O", "Ga", "Ga", "Ga", "O", "O", "O", "Ga", "Ga", "Ga", "O", "O", "O", "O", "O", "O", "Ga", "Ga", "Ga", "O", "O", "O", "Ga", "Ga", "Ga", "O", "O", "O", "O", "O", "O", "Ga", "Ga", "Ga", "O", "O", "O", "Ga", "Ga", "Ga", "O", "O", "O", "Bi", "Pd", "Bi", "Bi", "Bi", "Pd", "Pd", "Bi", "Bi", "Bi", "Pd", "Bi", "Bi", "Pd", "Bi", "Bi", "Pd", "Bi", "Bi", "Pd", "Bi"], "cartesian_positions_angstrom": [[-0.095, 9.449, -15.683], [0.944, 4.152, -15.878], [-1.836, 4.168, -15.634], [-3.019, 6.532, -12.755], [-0.211, 7.062, -12.794], [3.332, 6.304, -12.751], [1.634, 3.296, -12.836], [-0.136, 9.86, -12.743], [-2.002, 3.886, -12.832], [-0.008, 6.319, -10.714], [-3.03, 6.277, -10.629], [3.048, 6.259, -10.647], [-0.008, 9.542, -10.248], [1.509, 3.342, -10.098], [-1.544, 3.384, -10.108], [1.499, 8.508, -9.864], [-0.037, 2.371, -9.862], [-1.502, 8.523, -9.802], [-1.525, 6.601, -9.522], [0.029, 0.448, -9.495], [1.496, 6.606, -9.513], [-0.002, 10.812, -8.839], [1.502, 4.71, -8.837], [-1.506, 4.709, -8.81], [-0.0, 6.76, -8.107], [3.031, 6.755, -8.111], [-3.045, 6.758, -8.075], [3.04, 4.865, -7.426], [-3.042, 4.868, -7.413], [-0.003, 4.875, -7.405], [1.524, 9.084, -7.102], [-0.001, 2.957, -7.101], [-1.527, 9.09, -7.082], [-0.002, 8.103, -6.807], [3.039, 8.087, -6.799], [-3.041, 8.095, -6.782], [-1.521, 5.218, -6.255], [-0.004, 11.339, -6.262], [1.521, 5.215, -6.262], [3.039, 7.623, -5.027], [0.0, 7.629, -5.032], [-3.04, 7.62, -5.018], [-1.519, 4.751, -4.484], [0.0, 10.878, -4.484], [1.519, 4.751, -4.484], [-1.519, 9.885, -4.196], [0.0, 3.757, -4.196], [1.519, 9.885, -4.196], [-1.519, 7.976, -3.866], [0.0, 1.848, -3.866], [1.519, 7.976, -3.866], [-1.519, 6.085, -3.178], [0.0, 12.213, -3.178], [1.519, 6.085, -3.178], [3.038, 8.141, -2.462], [0.0, 8.141, -2.462], [-3.038, 8.141, -2.462], [3.038, 6.251, -1.775], [0.0, 6.251, -1.775], [-3.038, 6.251, -1.775], [3.038, 4.341, -1.445], [0.0, 4.341, -1.445], [-3.038, 4.341, -1.445], [-1.519, 3.348, -1.156], [0.0, 9.476, -1.156], [1.519, 3.348, -1.156], [-1.519, 6.604, -0.616], [0.0, 0.476, -0.616], [1.519, 6.604, -0.616], [-1.519, 2.88, 0.616], [0.0, 9.008, 0.616], [1.519, 2.88, 0.616], [-1.519, 6.136, 1.156], [0.0, 0.008, 1.156], [1.519, 6.136, 1.156], [3.038, 5.143, 1.445], [0.0, 5.143, 1.445], [-3.038, 5.143, 1.445], [-1.519, 9.361, 1.775], [0.0, 3.233, 1.775], [1.519, 9.361, 1.775], [-1.519, 7.471, 2.462], [0.0, 1.343, 2.462], [1.519, 7.471, 2.462], [-1.519, 3.399, 3.178], [0.0, 9.527, 3.178], [1.519, 3.399, 3.178], [3.038, 7.636, 3.866], [0.0, 7.636, 3.866], [-3.038, 7.636, 3.866], [3.038, 5.727, 4.196], [0.0, 5.727, 4.196], [-3.038, 5.727, 4.196], [-1.519, 4.734, 4.484], [0.0, 10.861, 4.484], [1.519, 4.734, 4.484], [-1.517, 7.99, 5.017], [-0.0, 1.854, 5.032], [1.518, 7.988, 5.027], [-1.52, 4.267, 6.261], [0.005, 10.397, 6.26], [1.522, 4.262, 6.254], [-1.515, 7.512, 6.781], [1.52, 7.522, 6.798], [0.003, 1.378, 6.806], [-3.029, 6.518, 7.081], [0.003, 6.524, 7.1], [3.034, 6.524, 7.1], [0.004, 4.606, 7.404], [3.043, 4.612, 7.411], [-3.039, 4.615, 7.425], [-1.51, 8.85, 8.072], [0.004, 2.72, 8.106], [1.529, 8.854, 8.108], [1.508, 4.77, 8.808], [-1.498, 4.77, 8.836], [0.005, 10.923, 8.836], [-1.491, 2.874, 9.512], [-0.025, 9.032, 9.492], [1.53, 2.878, 9.521], [-3.051, 7.084, 9.802], [0.041, 7.109, 9.859], [3.063, 7.1, 9.861], [1.548, 6.096, 10.104], [-1.505, 6.137, 10.098], [0.011, 12.193, 10.244], [1.515, 9.347, 10.643], [-1.522, 9.33, 10.628], [0.014, 3.155, 10.716], [2.016, 5.582, 12.817], [0.15, 11.845, 12.734], [-1.618, 6.16, 12.836], [1.245, 9.264, 12.747], [0.229, 2.387, 12.788], [-1.521, 9.055, 12.751], [1.878, 5.224, 15.613], [-0.904, 5.228, 15.864], [-1.503, 8.744, 15.429], [0.138, 12.194, 15.668], [0.369, 2.727, 16.128], [2.158, 8.024, 16.191], [1.638, 4.679, 18.285], [-1.145, 3.848, 18.415], [0.602, 10.063, 18.711], [0.109, 1.323, 18.654], [1.853, 7.539, 18.944], [-0.926, 6.707, 19.07], [-1.449, 3.416, 21.17], [0.346, 8.702, 21.241], [2.217, 2.7, 21.942]]}}, {"contact_face": "(31-1)", "contact_strains_percent": [6.7, -3.5], "area_angstrom2": 55.9, "formula": "Bi20Ga48O72Pd11", "electron_barrier_eV": 1.25, "hole_barrier_eV": 2.94, "interface_energy_J_per_m2": 1.44, "rough_electron_barriers_at_the_semiconductors_upper_and_lower_faces_from_the_field_in_its_middle_eV": [1.42, 1.08], "k_mesh": [4, 4, 1], "largest_force_eV_per_angstrom": 0.11, "relaxation_settled": true, "thickest_mixed_layer_angstrom": 0.0, "contact_atoms": 31, "contact_atoms_over_3.6_angstrom_from_the_semiconductors": 20, "structure_from_the_learned_potential": {"lattice_angstrom": [[4.557, 6.128, 0.0], [-4.557, 6.128, 0.0], [3.359, -0.063, 37.064]], "species": ["Bi", "Bi", "Pd", "Pd", "Bi", "Bi", "Pd", "Bi", "Bi", "O", "O", "O", "Ga", "Ga", "Ga", "O", "O", "O", "Ga", "Ga", "Ga", "O", "O", "O", "O", "O", "O", "Ga", "Ga", "Ga", "O", "O", "O", "Ga", "Ga", "Ga", "O", "O", "O", "O", "O", "O", "Ga", "Ga", "Ga", "O", "O", "O", "Ga", "Ga", "Ga", "O", "O", "O", "O", "O", "O", "Ga", "Ga", "Ga", "O", "O", "O", "Ga", "Ga", "Ga", "O", "O", "O", "O", "O", "O", "Ga", "Ga", "Ga", "O", "O", "O", "Ga", "Ga", "Ga", "O", "O", "O", "O", "O", "O", "Ga", "Ga", "Ga", "O", "O", "O", "Ga", "Ga", "Ga", "O", "O", "O", "O", "O", "O", "Ga", "Ga", "Ga", "O", "O", "O", "Ga", "Ga", "Ga", "O", "O", "O", "O", "O", "O", "Ga", "Ga", "Ga", "O", "O", "O", "Ga", "Ga", "Ga", "O", "O", "O", "Bi", "Bi", "Bi", "Pd", "Pd", "Bi", "Pd", "Pd", "Bi", "Bi", "Bi", "Pd", "Bi", "Bi", "Pd", "Bi", "Bi", "Pd", "Bi", "Bi", "Pd", "Bi"], "cartesian_positions_angstrom": [[-0.718, 5.472, -15.733], [2.948, 4.754, -15.424], [-3.354, 4.77, -15.048], [1.192, 6.685, -14.116], [-0.054, 9.151, -13.099], [-2.687, 6.523, -12.767], [-1.9, 3.862, -12.693], [3.364, 7.323, -12.647], [0.563, 4.845, -12.242], [3.035, 6.298, -10.713], [0.034, 6.276, -10.677], [-3.042, 6.207, -10.638], [-1.55, 3.408, -10.264], [-0.006, 9.489, -10.18], [1.496, 3.368, -10.085], [-1.544, 8.479, -9.986], [-0.027, 2.355, -9.908], [1.51, 8.516, -9.846], [-1.51, 6.551, -9.504], [1.529, 6.616, -9.494], [-0.012, 0.448, -9.501], [-0.026, 10.81, -8.864], [-1.505, 4.668, -8.853], [1.531, 4.706, -8.8], [-0.013, 6.758, -8.118], [-3.038, 6.74, -8.113], [3.039, 6.75, -8.111], [-3.033, 4.84, -7.427], [-0.002, 4.849, -7.411], [3.032, 4.852, -7.4], [-1.526, 9.058, -7.151], [0.01, 2.935, -7.128], [1.516, 9.067, -7.117], [3.041, 8.089, -6.798], [-0.004, 8.083, -6.794], [-3.037, 8.066, -6.79], [-1.52, 5.205, -6.274], [0.002, 11.327, -6.278], [1.515, 5.22, -6.262], [3.04, 7.61, -5.037], [-0.003, 7.61, -5.034], [-3.037, 7.602, -5.03], [-1.519, 4.751, -4.484], [0.0, 10.878, -4.484], [1.519, 4.751, -4.484], [-1.519, 9.885, -4.196], [0.0, 3.757, -4.196], [1.519, 9.885, -4.196], [-1.519, 7.976, -3.866], [0.0, 1.848, -3.866], [1.519, 7.976, -3.866], [-1.519, 6.085, -3.178], [0.0, 12.213, -3.178], [1.519, 6.085, -3.178], [3.038, 8.141, -2.462], [0.0, 8.141, -2.462], [-3.038, 8.141, -2.462], [3.038, 6.251, -1.775], [0.0, 6.251, -1.775], [-3.038, 6.251, -1.775], [3.038, 4.341, -1.445], [0.0, 4.341, -1.445], [-3.038, 4.341, -1.445], [-1.519, 3.348, -1.156], [0.0, 9.476, -1.156], [1.519, 3.348, -1.156], [-1.519, 6.604, -0.616], [0.0, 0.476, -0.616], [1.519, 6.604, -0.616], [-1.519, 2.88, 0.616], [0.0, 9.008, 0.616], [1.519, 2.88, 0.616], [-1.519, 6.136, 1.156], [0.0, 0.008, 1.156], [1.519, 6.136, 1.156], [3.038, 5.143, 1.445], [0.0, 5.143, 1.445], [-3.038, 5.143, 1.445], [-1.519, 9.361, 1.775], [0.0, 3.233, 1.775], [1.519, 9.361, 1.775], [-1.519, 7.471, 2.462], [0.0, 1.343, 2.462], [1.519, 7.471, 2.462], [-1.519, 3.399, 3.178], [0.0, 9.527, 3.178], [1.519, 3.399, 3.178], [3.038, 7.636, 3.866], [0.0, 7.636, 3.866], [-3.038, 7.636, 3.866], [3.038, 5.727, 4.196], [0.0, 5.727, 4.196], [-3.038, 5.727, 4.196], [-1.519, 4.734, 4.484], [0.0, 10.861, 4.484], [1.519, 4.734, 4.484], [-1.52, 8.005, 5.028], [-0.001, 1.889, 5.019], [1.521, 8.002, 5.034], [-1.518, 4.287, 6.278], [0.006, 10.397, 6.263], [1.514, 4.28, 6.27], [0.0, 1.418, 6.776], [-1.521, 7.523, 6.789], [1.523, 7.518, 6.798], [-3.048, 6.546, 7.096], [-0.002, 6.544, 7.116], [3.05, 6.542, 7.107], [3.04, 4.629, 7.399], [-3.036, 4.639, 7.417], [-0.003, 4.646, 7.437], [-0.01, 2.745, 8.09], [-1.507, 8.863, 8.088], [1.519, 8.856, 8.11], [0.016, 10.893, 8.828], [1.528, 4.799, 8.841], [-1.554, 4.804, 8.888], [1.535, 2.914, 9.462], [-1.549, 2.886, 9.481], [0.002, 8.981, 9.502], [-3.016, 7.144, 9.809], [3.032, 7.098, 9.853], [0.026, 7.071, 9.879], [-4.54, 6.158, 10.042], [-1.521, 6.123, 10.258], [1.544, 6.044, 10.267], [-0.019, 3.215, 10.598], [-1.516, 9.346, 10.646], [1.515, 9.249, 10.733], [-0.205, 3.792, 12.636], [0.482, 11.573, 12.675], [1.307, 8.226, 12.691], [1.889, 5.577, 12.716], [-1.429, 6.156, 12.77], [-1.777, 8.896, 12.796], [-0.87, 1.455, 13.912], [-3.369, 6.184, 15.347], [-0.54, 6.054, 15.571], [2.85, 5.37, 15.476], [0.211, 2.699, 16.157], [-1.536, 8.659, 15.924], [1.144, 9.535, 16.106], [-2.944, 6.398, 18.135], [-0.198, 7.213, 18.172], [2.644, 7.217, 18.348], [-1.358, 9.8, 18.554], [-3.141, 3.616, 18.936], [-0.409, 4.458, 19.169], [0.166, 7.599, 20.917], [-1.584, 2.08, 20.992], [1.236, 2.19, 21.092]]}, "structure_relaxed_in_r2scan": {"lattice_angstrom": [[4.557, 6.128, 0.0], [-4.557, 6.128, 0.0], [3.413, -0.11, 37.121]], "species": ["Bi", "Bi", "Pd", "Pd", "Bi", "Bi", "Pd", "Bi", "Bi", "O", "O", "O", "Ga", "Ga", "Ga", "O", "O", "O", "Ga", "Ga", "Ga", "O", "O", "O", "O", "O", "O", "Ga", "Ga", "Ga", "O", "O", "O", "Ga", "Ga", "Ga", "O", "O", "O", "O", "O", "O", "Ga", "Ga", "Ga", "O", "O", "O", "Ga", "Ga", "Ga", "O", "O", "O", "O", "O", "O", "Ga", "Ga", "Ga", "O", "O", "O", "Ga", "Ga", "Ga", "O", "O", "O", "O", "O", "O", "Ga", "Ga", "Ga", "O", "O", "O", "Ga", "Ga", "Ga", "O", "O", "O", "O", "O", "O", "Ga", "Ga", "Ga", "O", "O", "O", "Ga", "Ga", "Ga", "O", "O", "O", "O", "O", "O", "Ga", "Ga", "Ga", "O", "O", "O", "Ga", "Ga", "Ga", "O", "O", "O", "O", "O", "O", "Ga", "Ga", "Ga", "O", "O", "O", "Ga", "Ga", "Ga", "O", "O", "O", "Bi", "Bi", "Bi", "Pd", "Pd", "Bi", "Pd", "Pd", "Bi", "Bi", "Bi", "Pd", "Bi", "Bi", "Pd", "Bi", "Bi", "Pd", "Bi", "Bi", "Pd", "Bi"], "cartesian_positions_angstrom": [[-0.72, 5.569, -15.761], [2.924, 4.741, -15.374], [-3.361, 4.762, -15.042], [1.22, 6.693, -14.106], [-0.183, 9.096, -13.12], [-2.708, 6.498, -12.794], [-1.992, 3.809, -12.644], [3.374, 7.283, -12.626], [0.481, 4.866, -12.235], [3.052, 6.307, -10.684], [0.036, 6.29, -10.652], [-3.03, 6.234, -10.627], [-1.552, 3.382, -10.216], [0.015, 9.529, -10.248], [1.504, 3.387, -10.13], [-1.528, 8.51, -9.946], [-0.012, 2.362, -9.863], [1.501, 8.514, -9.791], [-1.507, 6.586, -9.505], [1.534, 6.623, -9.48], [0.009, 0.453, -9.486], [-0.009, 10.812, -8.846], [-1.505, 4.679, -8.833], [1.535, 4.707, -8.793], [-0.014, 6.761, -8.099], [-3.032, 6.749, -8.093], [3.047, 6.754, -8.089], [-3.032, 4.848, -7.434], [0.0, 4.86, -7.419], [3.038, 4.856, -7.417], [-1.522, 9.072, -7.109], [0.008, 2.949, -7.091], [1.522, 9.08, -7.07], [3.043, 8.095, -6.794], [-0.0, 8.095, -6.797], [-3.036, 8.082, -6.792], [-1.519, 5.207, -6.261], [0.003, 11.329, -6.266], [1.518, 5.218, -6.253], [3.041, 7.621, -5.022], [-0.002, 7.624, -5.024], [-3.037, 7.619, -5.02], [-1.519, 4.751, -4.484], [0.0, 10.878, -4.484], [1.519, 4.751, -4.484], [-1.519, 9.885, -4.196], [0.0, 3.757, -4.196], [1.519, 9.885, -4.196], [-1.519, 7.976, -3.866], [0.0, 1.848, -3.866], [1.519, 7.976, -3.866], [-1.519, 6.085, -3.178], [0.0, 12.213, -3.178], [1.519, 6.085, -3.178], [3.038, 8.141, -2.462], [0.0, 8.141, -2.462], [-3.038, 8.141, -2.462], [3.038, 6.251, -1.775], [0.0, 6.251, -1.775], [-3.038, 6.251, -1.775], [3.038, 4.341, -1.445], [0.0, 4.341, -1.445], [-3.038, 4.341, -1.445], [-1.519, 3.348, -1.156], [0.0, 9.476, -1.156], [1.519, 3.348, -1.156], [-1.519, 6.604, -0.616], [0.0, 0.476, -0.616], [1.519, 6.604, -0.616], [-1.519, 2.88, 0.616], [0.0, 9.008, 0.616], [1.519, 2.88, 0.616], [-1.519, 6.136, 1.156], [0.0, 0.008, 1.156], [1.519, 6.136, 1.156], [3.038, 5.143, 1.445], [0.0, 5.143, 1.445], [-3.038, 5.143, 1.445], [-1.519, 9.361, 1.775], [0.0, 3.233, 1.775], [1.519, 9.361, 1.775], [-1.519, 7.471, 2.462], [0.0, 1.343, 2.462], [1.519, 7.471, 2.462], [-1.519, 3.399, 3.178], [0.0, 9.527, 3.178], [1.519, 3.399, 3.178], [3.038, 7.636, 3.866], [0.0, 7.636, 3.866], [-3.038, 7.636, 3.866], [3.038, 5.727, 4.196], [0.0, 5.727, 4.196], [-3.038, 5.727, 4.196], [-1.519, 4.734, 4.484], [0.0, 10.861, 4.484], [1.519, 4.734, 4.484], [-1.52, 7.993, 5.018], [-0.001, 1.873, 5.011], [1.521, 7.988, 5.022], [-1.518, 4.284, 6.265], [0.005, 10.399, 6.254], [1.515, 4.28, 6.259], [0.0, 1.41, 6.783], [-1.522, 7.524, 6.794], [1.52, 7.514, 6.798], [-3.045, 6.538, 7.066], [-0.004, 6.534, 7.076], [3.047, 6.534, 7.077], [3.04, 4.627, 7.41], [-3.034, 4.634, 7.424], [-0.004, 4.64, 7.44], [-0.009, 2.743, 8.079], [-1.508, 8.87, 8.079], [1.525, 8.854, 8.094], [0.02, 10.903, 8.81], [1.523, 4.804, 8.825], [-1.55, 4.802, 8.863], [1.538, 2.919, 9.474], [-1.542, 2.874, 9.474], [0.002, 8.995, 9.505], [-3.013, 7.15, 9.782], [3.049, 7.086, 9.834], [0.019, 7.086, 9.824], [-4.525, 6.142, 10.078], [-1.517, 6.132, 10.239], [1.533, 6.068, 10.251], [-0.022, 3.224, 10.586], [-1.51, 9.368, 10.645], [1.522, 9.229, 10.708], [-0.169, 3.726, 12.645], [0.744, 11.624, 12.657], [1.382, 8.284, 12.721], [1.789, 5.634, 12.711], [-1.152, 6.25, 12.737], [-1.739, 9.032, 12.834], [-0.779, 1.373, 13.888], [-3.309, 6.167, 15.352], [-0.5, 5.991, 15.65], [2.868, 5.322, 15.406], [0.118, 2.646, 16.202], [-1.592, 8.617, 16.002], [1.094, 9.566, 16.195], [-3.045, 6.227, 18.149], [-0.304, 7.209, 18.214], [2.568, 7.101, 18.256], [-1.559, 9.755, 18.627], [-3.293, 3.513, 18.991], [-0.477, 4.461, 19.205], [0.135, 7.492, 20.976], [-1.543, 2.074, 20.845], [1.26, 2.252, 21.187]]}}, {"contact_face": "(100)", "contact_strains_percent": [6.9, -5.6], "area_angstrom2": 74.5, "formula": "Bi24Ga64O96Pd12", "electron_barrier_eV": 1.29, "hole_barrier_eV": 2.89, "interface_energy_J_per_m2": 1.43, "rough_electron_barriers_at_the_semiconductors_upper_and_lower_faces_from_the_field_in_its_middle_eV": [1.22, 1.37], "k_mesh": [4, 4, 1], "largest_force_eV_per_angstrom": 0.111, "relaxation_settled": true, "thickest_mixed_layer_angstrom": 0.0, "contact_atoms": 36, "contact_atoms_over_3.6_angstrom_from_the_semiconductors": 20, "structure_from_the_learned_potential": {"lattice_angstrom": [[4.557, 6.128, 0.0], [-7.596, 6.128, 0.0], [4.915, 0.01, 35.627]], "species": ["Pd", "Bi", "Bi", "Bi", "Bi", "Pd", "Bi", "Pd", "Bi", "Pd", "O", "O", "O", "O", "Ga", "Ga", "Ga", "Ga", "O", "O", "O", "O", "Ga", "Ga", "Ga", "Ga", "O", "O", "O", "O", "O", "O", "O", "O", "Ga", "Ga", "Ga", "Ga", "O", "O", "O", "O", "Ga", "Ga", "Ga", "Ga", "O", "O", "O", "O", "O", "O", "O", "O", "Ga", "Ga", "Ga", "Ga", "O", "O", "O", "O", "Ga", "Ga", "Ga", "Ga", "O", "O", "O", "O", "O", "O", "O", "O", "Ga", "Ga", "Ga", "Ga", "O", "O", "O", "O", "Ga", "Ga", "Ga", "Ga", "O", "O", "O", "O", "O", "O", "O", "O", "Ga", "Ga", "Ga", "Ga", "O", "O", "O", "O", "Ga", "Ga", "Ga", "Ga", "O", "O", "O", "O", "O", "O", "O", "O", "Ga", "Ga", "Ga", "Ga", "O", "O", "O", "O", "Ga", "Ga", "Ga", "Ga", "O", "O", "O", "O", "O", "O", "O", "O", "Ga", "Ga", "Ga", "Ga", "O", "O", "O", "O", "Ga", "Ga", "Ga", "Ga", "O", "O", "O", "O", "O", "O", "O", "O", "Ga", "Ga", "Ga", "Ga", "O", "O", "O", "O", "Ga", "Ga", "Ga", "Ga", "O", "O", "O", "O", "Bi", "Bi", "Pd", "Pd", "Bi", "Bi", "Bi", "Bi", "Bi", "Bi", "Bi", "Bi", "Bi", "Bi", "Pd", "Pd", "Pd", "Pd", "Pd", "Pd", "Bi", "Bi", "Bi", "Bi", "Bi", "Bi"], "cartesian_positions_angstrom": [[-0.334, 4.657, -15.033], [-1.242, 9.072, -13.895], [-5.997, 7.442, -13.517], [-1.429, 3.153, -12.926], [0.194, 6.419, -12.785], [-3.684, 8.948, -12.731], [-3.315, 5.876, -12.647], [1.264, 3.87, -12.706], [3.434, 5.579, -12.656], [-1.375, 10.856, -11.956], [-6.058, 6.371, -10.642], [-0.022, 6.184, -10.645], [3.062, 6.284, -10.65], [-3.058, 6.183, -10.581], [1.535, 3.383, -10.273], [-2.965, 9.52, -10.238], [-0.083, 9.572, -10.203], [-1.53, 3.358, -10.112], [1.445, 8.526, -10.045], [-4.512, 8.543, -9.917], [0.011, 2.397, -9.85], [-1.51, 8.437, -9.868], [1.508, 6.578, -9.51], [0.027, 0.476, -9.49], [-1.518, 6.569, -9.47], [-4.578, 6.63, -9.454], [1.532, 4.67, -8.873], [-3.021, 10.812, -8.85], [-1.528, 4.676, -8.814], [-4.569, 4.684, -8.797], [3.024, 6.766, -8.132], [0.015, 6.736, -8.11], [-6.075, 6.762, -8.073], [-3.044, 6.747, -8.094], [3.042, 4.834, -7.454], [-1.522, 10.971, -7.411], [0.01, 4.836, -7.413], [-3.052, 4.844, -7.402], [-3.037, 2.922, -7.153], [-4.555, 9.062, -7.121], [-1.517, 9.059, -7.11], [-0.008, 2.938, -7.098], [0.001, 8.074, -6.797], [-3.037, 8.083, -6.787], [-1.522, 1.941, -6.789], [-6.078, 8.095, -6.777], [-3.048, 11.333, -6.275], [-4.56, 5.211, -6.257], [1.528, 5.198, -6.279], [-1.519, 5.206, -6.269], [0.003, 7.606, -5.032], [-1.522, 1.475, -5.027], [-3.039, 7.605, -5.026], [-6.077, 7.607, -5.021], [-3.038, 10.878, -4.484], [-4.557, 4.751, -4.484], [1.519, 4.751, -4.484], [-1.519, 4.751, -4.484], [0.0, 3.757, -4.196], [-4.557, 9.885, -4.196], [-3.038, 3.757, -4.196], [-1.519, 9.885, -4.196], [0.0, 1.848, -3.866], [-4.557, 7.976, -3.866], [1.519, 7.976, -3.866], [-1.519, 7.976, -3.866], [-3.038, 12.213, -3.178], [-4.557, 6.085, -3.178], [1.519, 6.085, -3.178], [-1.519, 6.085, -3.178], [0.0, 8.141, -2.462], [-1.519, 2.013, -2.462], [-3.038, 8.141, -2.462], [-6.076, 8.141, -2.462], [0.0, 6.251, -1.775], [3.038, 6.251, -1.775], [-3.038, 6.251, -1.775], [-6.076, 6.251, -1.775], [0.0, 4.341, -1.445], [3.038, 4.341, -1.445], [-3.038, 4.341, -1.445], [-1.519, 10.469, -1.445], [0.0, 9.476, -1.156], [-1.519, 3.348, -1.156], [-3.038, 9.476, -1.156], [1.519, 3.348, -1.156], [0.0, 0.476, -0.616], [-4.557, 6.604, -0.616], [1.519, 6.604, -0.616], [-1.519, 6.604, -0.616], [0.0, 9.008, 0.616], [-1.519, 2.88, 0.616], [-3.038, 9.008, 0.616], [1.519, 2.88, 0.616], [0.0, 0.008, 1.156], [-4.557, 6.136, 1.156], [1.519, 6.136, 1.156], [-1.519, 6.136, 1.156], [0.0, 5.143, 1.445], [3.038, 5.143, 1.445], [-3.038, 5.143, 1.445], [-6.076, 5.143, 1.445], [0.0, 3.233, 1.775], [-4.557, 9.361, 1.775], [-3.038, 3.233, 1.775], [-1.519, 9.361, 1.775], [0.0, 1.343, 2.462], [-4.557, 7.471, 2.462], [1.519, 7.471, 2.462], [-1.519, 7.471, 2.462], [0.0, 9.527, 3.178], [-1.519, 3.399, 3.178], [-3.038, 9.527, 3.178], [1.519, 3.399, 3.178], [0.0, 7.636, 3.866], [-1.519, 1.509, 3.866], [-3.038, 7.636, 3.866], [-6.076, 7.636, 3.866], [0.0, 5.727, 4.196], [3.038, 5.727, 4.196], [-3.038, 5.727, 4.196], [-6.076, 5.727, 4.196], [-4.557, 4.734, 4.484], [-1.519, 4.734, 4.484], [-3.038, 10.861, 4.484], [1.519, 4.734, 4.484], [0.0, 1.881, 5.028], [-4.556, 8.01, 5.023], [1.52, 8.009, 5.03], [-1.521, 8.01, 5.027], [-4.556, 4.278, 6.27], [-1.516, 4.282, 6.271], [-3.04, 10.409, 6.273], [1.518, 4.284, 6.275], [-4.554, 7.528, 6.778], [0.001, 1.396, 6.786], [-1.518, 7.53, 6.785], [1.52, 7.526, 6.79], [-6.072, 6.543, 7.097], [-0.002, 6.547, 7.104], [3.039, 6.544, 7.111], [-3.036, 6.548, 7.123], [-3.033, 4.636, 7.413], [-1.522, 10.77, 7.415], [0.001, 4.645, 7.425], [3.036, 4.641, 7.428], [-4.555, 8.859, 8.086], [-0.005, 2.732, 8.094], [-3.03, 2.737, 8.097], [-1.521, 8.864, 8.097], [-4.545, 4.788, 8.837], [-1.513, 4.779, 8.856], [-3.04, 10.923, 8.851], [1.496, 4.791, 8.865], [1.495, 2.868, 9.457], [-3.036, 9.003, 9.461], [0.01, 9.014, 9.47], [-1.52, 2.869, 9.485], [-6.085, 7.09, 9.836], [0.023, 7.122, 9.841], [3.035, 7.088, 9.866], [-3.013, 7.103, 9.912], [-4.55, 6.106, 10.164], [-1.486, 6.097, 10.188], [-3.039, 12.213, 10.226], [1.517, 6.081, 10.246], [-4.572, 9.334, 10.582], [-1.522, 9.367, 10.632], [-3.04, 3.229, 10.666], [-0.004, 3.146, 10.681], [1.46, 8.62, 12.692], [-4.685, 9.6, 12.69], [-3.03, 11.906, 12.694], [1.759, 5.923, 12.71], [-0.018, 2.412, 12.724], [-1.574, 9.299, 12.761], [-0.961, 5.771, 12.891], [-4.812, 6.036, 12.918], [-3.804, 8.483, 15.777], [2.757, 6.186, 15.475], [-2.924, 4.307, 15.532], [0.531, 3.407, 16.26], [-0.523, 7.48, 16.228], [-6.09, 5.548, 16.337], [-3.861, 10.58, 17.591], [-1.968, 2.296, 17.2], [-3.065, 6.367, 17.41], [-5.51, 7.858, 17.907], [1.045, 5.758, 17.75], [-4.561, 3.653, 17.786], [-2.293, 8.608, 19.005], [-0.32, 0.731, 18.953], [-1.408, 4.633, 18.759], [1.932, 3.891, 19.697], [1.005, 7.909, 19.626], [-4.851, 5.694, 19.682]]}, "structure_relaxed_in_r2scan": {"lattice_angstrom": [[4.557, 6.128, 0.0], [-7.596, 6.128, 0.0], [4.897, -0.072, 35.593]], "species": ["Pd", "Bi", "Bi", "Bi", "Bi", "Pd", "Bi", "Pd", "Bi", "Pd", "O", "O", "O", "O", "Ga", "Ga", "Ga", "Ga", "O", "O", "O", "O", "Ga", "Ga", "Ga", "Ga", "O", "O", "O", "O", "O", "O", "O", "O", "Ga", "Ga", "Ga", "Ga", "O", "O", "O", "O", "Ga", "Ga", "Ga", "Ga", "O", "O", "O", "O", "O", "O", "O", "O", "Ga", "Ga", "Ga", "Ga", "O", "O", "O", "O", "Ga", "Ga", "Ga", "Ga", "O", "O", "O", "O", "O", "O", "O", "O", "Ga", "Ga", "Ga", "Ga", "O", "O", "O", "O", "Ga", "Ga", "Ga", "Ga", "O", "O", "O", "O", "O", "O", "O", "O", "Ga", "Ga", "Ga", "Ga", "O", "O", "O", "O", "Ga", "Ga", "Ga", "Ga", "O", "O", "O", "O", "O", "O", "O", "O", "Ga", "Ga", "Ga", "Ga", "O", "O", "O", "O", "Ga", "Ga", "Ga", "Ga", "O", "O", "O", "O", "O", "O", "O", "O", "Ga", "Ga", "Ga", "Ga", "O", "O", "O", "O", "Ga", "Ga", "Ga", "Ga", "O", "O", "O", "O", "O", "O", "O", "O", "Ga", "Ga", "Ga", "Ga", "O", "O", "O", "O", "Ga", "Ga", "Ga", "Ga", "O", "O", "O", "O", "Bi", "Bi", "Pd", "Pd", "Bi", "Bi", "Bi", "Bi", "Bi", "Bi", "Bi", "Bi", "Bi", "Bi", "Pd", "Pd", "Pd", "Pd", "Pd", "Pd", "Bi", "Bi", "Bi", "Bi", "Bi", "Bi"], "cartesian_positions_angstrom": [[-0.296, 4.75, -15.009], [-1.107, 9.149, -13.904], [-6.038, 7.423, -13.614], [-1.412, 3.172, -12.955], [0.178, 6.403, -12.761], [-3.654, 8.981, -12.849], [-3.25, 5.997, -12.657], [1.31, 3.849, -12.734], [3.446, 5.612, -12.651], [-1.35, 10.895, -11.96], [-6.06, 6.358, -10.604], [-0.025, 6.202, -10.619], [3.061, 6.297, -10.637], [-3.06, 6.196, -10.565], [1.535, 3.368, -10.267], [-2.984, 9.521, -10.28], [-0.09, 9.58, -10.204], [-1.528, 3.381, -10.154], [1.446, 8.539, -10.016], [-4.517, 8.538, -9.884], [0.006, 2.398, -9.842], [-1.524, 8.452, -9.855], [1.512, 6.596, -9.509], [0.024, 0.48, -9.484], [-1.523, 6.586, -9.458], [-4.579, 6.633, -9.447], [1.527, 4.677, -8.864], [-3.032, 10.807, -8.846], [-1.527, 4.676, -8.807], [-4.567, 4.687, -8.778], [3.022, 6.766, -8.118], [0.012, 6.745, -8.096], [-6.081, 6.765, -8.054], [-3.042, 6.751, -8.075], [3.041, 4.837, -7.467], [-1.526, 10.979, -7.422], [0.009, 4.842, -7.428], [-3.051, 4.849, -7.41], [-3.038, 2.932, -7.118], [-4.558, 9.072, -7.088], [-1.517, 9.071, -7.08], [-0.008, 2.946, -7.074], [-0.0, 8.084, -6.796], [-3.039, 8.094, -6.788], [-1.522, 1.95, -6.793], [-6.079, 8.102, -6.775], [-3.05, 11.328, -6.268], [-4.561, 5.208, -6.248], [1.527, 5.194, -6.272], [-1.518, 5.204, -6.26], [0.002, 7.619, -5.021], [-1.521, 1.49, -5.02], [-3.039, 7.62, -5.016], [-6.078, 7.62, -5.01], [-3.038, 10.878, -4.484], [-4.557, 4.751, -4.484], [1.519, 4.751, -4.484], [-1.519, 4.751, -4.484], [0.0, 3.757, -4.196], [-4.557, 9.885, -4.196], [-3.038, 3.757, -4.196], [-1.519, 9.885, -4.196], [0.0, 1.848, -3.866], [-4.557, 7.976, -3.866], [1.519, 7.976, -3.866], [-1.519, 7.976, -3.866], [-3.038, 12.213, -3.178], [-4.557, 6.085, -3.178], [1.519, 6.085, -3.178], [-1.519, 6.085, -3.178], [0.0, 8.141, -2.462], [-1.519, 2.013, -2.462], [-3.038, 8.141, -2.462], [-6.076, 8.141, -2.462], [0.0, 6.251, -1.775], [3.038, 6.251, -1.775], [-3.038, 6.251, -1.775], [-6.076, 6.251, -1.775], [0.0, 4.341, -1.445], [3.038, 4.341, -1.445], [-3.038, 4.341, -1.445], [-1.519, 10.469, -1.445], [0.0, 9.476, -1.156], [-1.519, 3.348, -1.156], [-3.038, 9.476, -1.156], [1.519, 3.348, -1.156], [0.0, 0.476, -0.616], [-4.557, 6.604, -0.616], [1.519, 6.604, -0.616], [-1.519, 6.604, -0.616], [0.0, 9.008, 0.616], [-1.519, 2.88, 0.616], [-3.038, 9.008, 0.616], [1.519, 2.88, 0.616], [0.0, 0.008, 1.156], [-4.557, 6.136, 1.156], [1.519, 6.136, 1.156], [-1.519, 6.136, 1.156], [0.0, 5.143, 1.445], [3.038, 5.143, 1.445], [-3.038, 5.143, 1.445], [-6.076, 5.143, 1.445], [0.0, 3.233, 1.775], [-4.557, 9.361, 1.775], [-3.038, 3.233, 1.775], [-1.519, 9.361, 1.775], [0.0, 1.343, 2.462], [-4.557, 7.471, 2.462], [1.519, 7.471, 2.462], [-1.519, 7.471, 2.462], [0.0, 9.527, 3.178], [-1.519, 3.399, 3.178], [-3.038, 9.527, 3.178], [1.519, 3.399, 3.178], [0.0, 7.636, 3.866], [-1.519, 1.509, 3.866], [-3.038, 7.636, 3.866], [-6.076, 7.636, 3.866], [0.0, 5.727, 4.196], [3.038, 5.727, 4.196], [-3.038, 5.727, 4.196], [-6.076, 5.727, 4.196], [-4.557, 4.734, 4.484], [-1.519, 4.734, 4.484], [-3.038, 10.861, 4.484], [1.519, 4.734, 4.484], [-0.001, 1.86, 5.023], [-4.557, 7.987, 5.018], [1.52, 7.988, 5.02], [-1.521, 7.987, 5.018], [-4.558, 4.262, 6.253], [-1.515, 4.266, 6.258], [-3.046, 10.393, 6.258], [1.517, 4.27, 6.266], [-4.559, 7.496, 6.781], [-0.005, 1.373, 6.791], [-1.52, 7.499, 6.783], [1.518, 7.502, 6.788], [-6.08, 6.512, 7.064], [-0.001, 6.516, 7.068], [3.034, 6.512, 7.079], [-3.039, 6.513, 7.087], [-3.034, 4.607, 7.415], [-1.525, 10.74, 7.412], [-0.0, 4.617, 7.435], [3.032, 4.611, 7.433], [-4.562, 8.83, 8.08], [0.0, 2.707, 8.095], [-3.03, 2.717, 8.079], [-1.528, 8.842, 8.072], [-4.562, 4.763, 8.81], [-1.5, 4.755, 8.836], [-3.052, 10.884, 8.831], [1.493, 4.755, 8.869], [1.495, 2.827, 9.475], [-3.053, 8.965, 9.456], [-0.0, 8.99, 9.452], [-1.52, 2.854, 9.492], [-6.073, 7.047, 9.797], [0.017, 7.102, 9.78], [3.042, 7.069, 9.81], [-3.016, 7.063, 9.853], [-4.543, 6.066, 10.169], [-1.483, 6.072, 10.198], [-3.036, 12.187, 10.2], [1.513, 6.096, 10.223], [-4.584, 9.269, 10.613], [-1.538, 9.292, 10.61], [-3.053, 3.243, 10.626], [-0.011, 3.037, 10.723], [1.36, 8.99, 12.755], [-4.894, 9.828, 12.664], [-2.881, 11.724, 12.658], [1.898, 6.259, 12.686], [-0.104, 2.172, 12.742], [-1.748, 9.061, 12.726], [-0.852, 5.74, 12.863], [-4.716, 5.99, 12.923], [-3.691, 8.501, 15.736], [2.698, 6.296, 15.527], [-2.822, 4.456, 15.588], [0.496, 3.489, 16.323], [-0.346, 7.692, 16.209], [-6.209, 5.566, 16.319], [-3.958, 10.508, 17.59], [-1.996, 2.428, 17.274], [-3.087, 6.449, 17.501], [-5.494, 7.926, 17.847], [1.093, 5.882, 17.794], [-4.473, 3.857, 17.845], [-2.186, 8.736, 18.926], [-0.327, 0.734, 18.884], [-1.345, 4.779, 18.813], [1.908, 3.956, 19.725], [1.077, 8.131, 19.738], [-4.922, 5.83, 19.744]]}}, {"contact_face": "(100)", "contact_strains_percent": [6.3, -5.1], "area_angstrom2": 74.5, "formula": "Bi36Ga69O104Pd18", "electron_barrier_eV": 0.87, "hole_barrier_eV": 3.32, "interface_energy_J_per_m2": 1.46, "rough_electron_barriers_at_the_semiconductors_upper_and_lower_faces_from_the_field_in_its_middle_eV": [1.45, 0.29], "k_mesh": [4, 2, 1], "largest_force_eV_per_angstrom": 0.108, "relaxation_settled": true, "thickest_mixed_layer_angstrom": 0.0, "contact_atoms": 54, "contact_atoms_over_3.6_angstrom_from_the_semiconductors": 44, "structure_from_the_learned_potential": {"lattice_angstrom": [[-6.077, 0.0, 0.0], [0.0, -12.256, 0.0], [1.517, -1.838, 44.414]], "species": ["Pd", "Pd", "Pd", "Pd", "Pd", "Pd", "Bi", "Bi", "Bi", "Bi", "Bi", "Bi", "O", "O", "O", "O", "Ga", "Ga", "Ga", "Ga", "Ga", "O", "O", "O", "O", "O", "O", "O", "O", "Ga", "Ga", "O", "O", "Ga", "O", "Ga", "O", "Ga", "Ga", "Ga", "Ga", "O", "O", "O", "O", "O", "O", "O", "O", "Ga", "Ga", "Ga", "Ga", "O", "O", "O", "O", "Ga", "Ga", "Ga", "Ga", "O", "O", "O", "O", "O", "O", "O", "O", "Ga", "Ga", "Ga", "Ga", "O", "O", "O", "O", "Ga", "Ga", "Ga", "Ga", "O", "O", "O", "O", "O", "O", "O", "O", "Ga", "Ga", "Ga", "Ga", "O", "O", "O", "O", "Ga", "Ga", "Ga", "Ga", "O", "O", "O", "O", "O", "O", "O", "O", "Ga", "Ga", "Ga", "Ga", "O", "O", "O", "O", "Ga", "Ga", "Ga", "Ga", "O", "O", "O", "O", "O", "O", "O", "O", "Ga", "Ga", "Ga", "Ga", "O", "O", "O", "O", "Ga", "Ga", "Ga", "Ga", "O", "O", "O", "O", "O", "O", "O", "O", "Ga", "Ga", "Ga", "Ga", "O", "O", "O", "O", "Ga", "Ga", "Ga", "Ga", "O", "O", "O", "O", "O", "O", "O", "O", "Ga", "Ga", "Ga", "Ga", "O", "O", "O", "O", "Ga", "Ga", "Ga", "Ga", "O", "O", "O", "O", "Bi", "Bi", "Bi", "Bi", "Bi", "Bi", "Pd", "Pd", "Pd", "Pd", "Pd", "Pd", "Bi", "Bi", "Bi", "Bi", "Bi", "Bi", "Bi", "Bi", "Bi", "Bi", "Bi", "Bi", "Pd", "Pd", "Pd", "Pd", "Pd", "Pd", "Bi", "Bi", "Bi", "Bi", "Bi", "Bi", "Bi", "Bi", "Bi", "Bi", "Bi", "Bi"], "cartesian_positions_angstrom": [[-6.142, -0.36, -17.521], [-6.024, -8.487, -17.424], [-6.019, -4.483, -17.252], [-3.946, -2.402, -17.215], [-3.923, -10.472, -17.286], [-3.875, -6.454, -17.103], [-1.292, -10.528, -16.047], [-1.298, -2.389, -15.996], [-1.282, -6.52, -15.852], [-4.282, -0.291, -15.476], [-4.24, -8.531, -15.284], [-4.212, -4.569, -15.102], [-2.47, -0.41, -13.364], [-5.427, -0.426, -13.317], [-4.692, -6.011, -13.296], [-1.728, -5.417, -12.919], [-0.938, -0.701, -12.429], [-3.918, -0.832, -12.332], [-3.166, -6.702, -12.247], [-0.034, -6.72, -12.239], [-1.845, -3.815, -12.079], [-1.566, -7.883, -11.968], [-0.475, -2.519, -11.92], [-4.595, -7.985, -11.811], [-3.296, -2.597, -11.813], [-1.339, -12.262, -10.742], [-4.376, -0.1, -10.695], [-0.088, -5.876, -10.608], [-3.15, -5.861, -10.602], [-1.487, -8.853, -10.334], [-4.523, -8.878, -10.209], [-2.988, -9.913, -10.136], [-6.05, -9.908, -10.124], [-0.137, -2.752, -10.072], [-1.69, -3.799, -10.018], [-3.265, -2.782, -9.941], [-4.754, -3.762, -9.711], [-2.913, -11.788, -9.583], [-5.973, -11.792, -9.574], [-4.653, -5.691, -9.454], [-1.605, -5.747, -9.445], [-1.549, -7.628, -8.889], [-6.068, -1.428, -8.816], [-4.581, -7.601, -8.827], [-3.003, -1.426, -8.773], [-4.541, -11.614, -8.189], [-1.5, -11.615, -8.186], [-3.06, -5.516, -8.069], [-0.057, -5.536, -8.065], [-3.07, -7.445, -7.417], [-0.022, -7.447, -7.413], [-1.498, -1.249, -7.403], [-4.539, -1.242, -7.391], [-1.501, -3.191, -7.186], [-3.056, -9.358, -7.196], [-0.011, -9.357, -7.191], [-4.533, -3.163, -7.075], [-1.534, -10.312, -6.819], [-4.571, -10.321, -6.814], [-6.056, -4.172, -6.789], [-3.018, -4.175, -6.771], [-4.578, -7.079, -6.272], [-3.018, -0.876, -6.26], [-1.543, -7.105, -6.285], [0.012, -0.883, -6.266], [-4.56, -10.773, -5.047], [-3.03, -4.652, -5.023], [-1.521, -10.766, -5.05], [-0.002, -4.643, -5.032], [-4.557, -7.505, -4.484], [-3.038, -1.377, -4.484], [-1.519, -7.505, -4.484], [0.0, -1.377, -4.484], [-4.557, -2.371, -4.196], [-3.038, -8.498, -4.196], [-1.519, -2.371, -4.196], [0.0, -8.498, -4.196], [-4.557, -4.28, -3.866], [-3.038, -10.408, -3.866], [-1.519, -4.28, -3.866], [0.0, -10.408, -3.866], [-4.557, -6.171, -3.178], [-3.038, -0.043, -3.178], [-1.519, -6.171, -3.178], [0.0, -0.043, -3.178], [-4.557, -10.242, -2.462], [-3.038, -4.115, -2.462], [-1.519, -10.242, -2.462], [0.0, -4.115, -2.462], [-4.557, -12.133, -1.775], [-3.038, -6.005, -1.775], [-1.519, -12.133, -1.775], [0.0, -6.005, -1.775], [-4.557, -1.787, -1.445], [-3.038, -7.915, -1.445], [-1.519, -1.787, -1.445], [0.0, -7.915, -1.445], [-4.557, -8.908, -1.156], [-3.038, -2.78, -1.156], [-1.519, -8.908, -1.156], [0.0, -2.78, -1.156], [-4.557, -5.652, -0.616], [-3.038, -11.78, -0.616], [-1.519, -5.652, -0.616], [0.0, -11.78, -0.616], [-4.557, -9.376, 0.616], [-3.038, -3.248, 0.616], [-1.519, -9.376, 0.616], [0.0, -3.248, 0.616], [-4.557, -6.119, 1.156], [-3.038, -12.247, 1.156], [-1.519, -6.119, 1.156], [0.0, -12.247, 1.156], [-4.557, -0.985, 1.445], [-3.038, -7.113, 1.445], [-1.519, -0.985, 1.445], [0.0, -7.113, 1.445], [-4.557, -2.894, 1.775], [-3.038, -9.022, 1.775], [-1.519, -2.894, 1.775], [0.0, -9.022, 1.775], [-4.557, -4.785, 2.462], [-3.038, -10.913, 2.462], [-1.519, -4.785, 2.462], [0.0, -10.913, 2.462], [-4.557, -8.857, 3.178], [-3.038, -2.729, 3.178], [-1.519, -8.857, 3.178], [0.0, -2.729, 3.178], [-4.557, -10.747, 3.866], [-3.038, -4.619, 3.866], [-1.519, -10.747, 3.866], [0.0, -4.619, 3.866], [-4.557, -0.401, 4.196], [-3.038, -6.529, 4.196], [-1.519, -0.401, 4.196], [0.0, -6.529, 4.196], [-4.557, -7.522, 4.484], [-3.038, -1.394, 4.484], [-1.519, -7.522, 4.484], [0.0, -1.394, 4.484], [-4.557, -4.254, 5.038], [-3.044, -10.376, 5.027], [-1.519, -4.255, 5.037], [0.007, -10.379, 5.032], [-4.561, -7.959, 6.275], [-3.042, -1.865, 6.269], [-1.52, -7.992, 6.257], [0.006, -1.868, 6.267], [-3.04, -10.852, 6.786], [-6.067, -10.852, 6.796], [-4.558, -4.713, 6.807], [-1.52, -4.713, 6.806], [-1.517, -11.853, 7.051], [-3.041, -5.703, 7.136], [-6.076, -5.699, 7.141], [-4.553, -11.84, 7.165], [-3.042, -7.618, 7.402], [-6.078, -7.615, 7.404], [-1.515, -1.502, 7.406], [-4.559, -1.508, 7.417], [-3.07, -9.513, 8.092], [-6.049, -9.512, 8.104], [-1.52, -3.386, 8.126], [-4.554, -3.397, 8.145], [-1.52, -7.45, 8.769], [-6.068, -1.329, 8.835], [-3.043, -1.325, 8.834], [-4.566, -7.448, 8.895], [-1.533, -9.37, 9.392], [-3.028, -3.206, 9.544], [-6.063, -3.208, 9.561], [-4.573, -9.298, 9.618], [-1.521, -11.258, 9.668], [-3.02, -5.148, 9.943], [0.0, -5.143, 9.962], [-4.58, -11.256, 10.06], [-3.028, 0.035, 10.089], [-1.507, -6.195, 10.136], [-0.041, -0.012, 10.15], [-4.549, -6.138, 10.227], [-2.978, -9.033, 10.676], [-1.503, -2.892, 10.711], [-0.097, -9.038, 10.694], [-4.539, -2.862, 10.714], [-1.513, -8.181, 12.222], [-1.566, -0.332, 12.464], [-1.751, -4.184, 12.588], [-4.541, -2.385, 12.931], [-4.56, -6.319, 13.129], [-4.604, -10.319, 13.263], [-1.933, -10.296, 14.208], [-1.958, -2.201, 14.464], [-2.062, -6.332, 14.59], [-5.865, -4.271, 14.546], [-5.92, -8.26, 14.633], [-5.864, -0.141, 14.658], [-3.32, -8.456, 15.805], [-3.277, -0.065, 15.726], [-3.317, -4.166, 15.904], [-0.222, -10.321, 16.506], [-0.103, -2.234, 16.536], [-0.19, -6.234, 16.614], [-2.882, -10.37, 18.717], [-2.826, -2.188, 18.749], [-2.811, -6.282, 18.731], [0.175, -0.15, 19.545], [0.171, -4.221, 19.57], [0.183, -8.321, 19.538], [-3.265, -0.143, 20.668], [-3.236, -4.239, 20.642], [-3.238, -8.326, 20.654], [-1.132, -10.359, 20.956], [-1.126, -2.183, 21.004], [-1.12, -6.279, 20.988], [-4.556, -10.342, 22.086], [-4.531, -2.199, 22.083], [-4.534, -6.283, 22.073], [-1.536, -0.128, 22.9], [-1.544, -4.242, 22.917], [-1.517, -8.324, 22.898], [-4.203, -0.131, 24.998], [-4.199, -4.329, 25.073], [-4.111, -8.255, 25.084], [-1.15, -2.176, 25.788], [-1.005, -6.259, 25.929], [-1.005, -10.265, 25.867]]}, "structure_relaxed_in_r2scan": {"lattice_angstrom": [[-6.077, 0.0, 0.0], [0.0, -12.256, 0.0], [1.517, -1.832, 44.355]], "species": ["Pd", "Pd", "Pd", "Pd", "Pd", "Pd", "Bi", "Bi", "Bi", "Bi", "Bi", "Bi", "O", "O", "O", "O", "Ga", "Ga", "Ga", "Ga", "Ga", "O", "O", "O", "O", "O", "O", "O", "O", "Ga", "Ga", "O", "O", "Ga", "O", "Ga", "O", "Ga", "Ga", "Ga", "Ga", "O", "O", "O", "O", "O", "O", "O", "O", "Ga", "Ga", "Ga", "Ga", "O", "O", "O", "O", "Ga", "Ga", "Ga", "Ga", "O", "O", "O", "O", "O", "O", "O", "O", "Ga", "Ga", "Ga", "Ga", "O", "O", "O", "O", "Ga", "Ga", "Ga", "Ga", "O", "O", "O", "O", "O", "O", "O", "O", "Ga", "Ga", "Ga", "Ga", "O", "O", "O", "O", "Ga", "Ga", "Ga", "Ga", "O", "O", "O", "O", "O", "O", "O", "O", "Ga", "Ga", "Ga", "Ga", "O", "O", "O", "O", "Ga", "Ga", "Ga", "Ga", "O", "O", "O", "O", "O", "O", "O", "O", "Ga", "Ga", "Ga", "Ga", "O", "O", "O", "O", "Ga", "Ga", "Ga", "Ga", "O", "O", "O", "O", "O", "O", "O", "O", "Ga", "Ga", "Ga", "Ga", "O", "O", "O", "O", "Ga", "Ga", "Ga", "Ga", "O", "O", "O", "O", "O", "O", "O", "O", "Ga", "Ga", "Ga", "Ga", "O", "O", "O", "O", "Ga", "Ga", "Ga", "Ga", "O", "O", "O", "O", "Bi", "Bi", "Bi", "Bi", "Bi", "Bi", "Pd", "Pd", "Pd", "Pd", "Pd", "Pd", "Bi", "Bi", "Bi", "Bi", "Bi", "Bi", "Bi", "Bi", "Bi", "Bi", "Bi", "Bi", "Pd", "Pd", "Pd", "Pd", "Pd", "Pd", "Bi", "Bi", "Bi", "Bi", "Bi", "Bi", "Bi", "Bi", "Bi", "Bi", "Bi", "Bi"], "cartesian_positions_angstrom": [[-6.178, -0.386, -17.626], [-6.101, -8.54, -17.612], [-6.047, -4.488, -17.42], [-4.105, -2.395, -17.215], [-4.085, -10.546, -17.529], [-4.079, -6.533, -17.134], [-1.438, -10.524, -16.213], [-1.372, -2.446, -16.128], [-1.37, -6.549, -16.091], [-4.312, -0.205, -15.569], [-4.234, -8.71, -15.423], [-4.187, -4.577, -15.207], [-2.457, -0.355, -13.316], [-5.428, -0.388, -13.292], [-4.674, -5.954, -13.255], [-1.696, -5.406, -12.861], [-0.927, -0.657, -12.431], [-3.92, -0.799, -12.355], [-3.174, -6.676, -12.259], [-0.034, -6.664, -12.259], [-1.843, -3.766, -12.133], [-1.554, -7.853, -11.946], [-0.48, -2.485, -11.902], [-4.59, -7.959, -11.793], [-3.295, -2.574, -11.809], [-1.311, -12.232, -10.714], [-4.352, -0.072, -10.68], [-0.076, -5.89, -10.576], [-3.145, -5.883, -10.572], [-1.469, -8.829, -10.347], [-4.507, -8.86, -10.223], [-2.968, -9.887, -10.098], [-6.035, -9.884, -10.083], [-0.131, -2.754, -10.079], [-1.683, -3.794, -10.011], [-3.251, -2.775, -9.955], [-4.741, -3.752, -9.699], [-2.874, -11.771, -9.605], [-5.932, -11.777, -9.588], [-4.646, -5.683, -9.455], [-1.6, -5.734, -9.457], [-1.539, -7.618, -8.86], [-6.053, -1.429, -8.806], [-4.572, -7.599, -8.8], [-2.993, -1.425, -8.765], [-4.54, -11.606, -8.168], [-1.501, -11.609, -8.164], [-3.051, -5.508, -8.052], [-0.046, -5.525, -8.047], [-3.065, -7.43, -7.424], [-0.018, -7.433, -7.423], [-1.492, -1.23, -7.414], [-4.532, -1.229, -7.407], [-1.494, -3.171, -7.15], [-3.055, -9.34, -7.15], [-0.011, -9.339, -7.144], [-4.527, -3.148, -7.048], [-1.534, -10.304, -6.819], [-4.571, -10.31, -6.814], [-6.049, -4.157, -6.791], [-3.011, -4.16, -6.776], [-4.574, -7.072, -6.259], [-3.016, -0.875, -6.251], [-1.539, -7.097, -6.271], [0.017, -0.883, -6.258], [-4.559, -10.76, -5.036], [-3.029, -4.635, -5.017], [-1.521, -10.754, -5.039], [0.0, -4.627, -5.025], [-4.557, -7.505, -4.484], [-3.038, -1.377, -4.484], [-1.519, -7.505, -4.484], [0.0, -1.377, -4.484], [-4.557, -2.371, -4.196], [-3.038, -8.498, -4.196], [-1.519, -2.371, -4.196], [0.0, -8.498, -4.196], [-4.557, -4.28, -3.866], [-3.038, -10.408, -3.866], [-1.519, -4.28, -3.866], [0.0, -10.408, -3.866], [-4.557, -6.171, -3.178], [-3.038, -0.043, -3.178], [-1.519, -6.171, -3.178], [0.0, -0.043, -3.178], [-4.557, -10.242, -2.462], [-3.038, -4.115, -2.462], [-1.519, -10.242, -2.462], [0.0, -4.115, -2.462], [-4.557, -12.133, -1.775], [-3.038, -6.005, -1.775], [-1.519, -12.133, -1.775], [0.0, -6.005, -1.775], [-4.557, -1.787, -1.445], [-3.038, -7.915, -1.445], [-1.519, -1.787, -1.445], [0.0, -7.915, -1.445], [-4.557, -8.908, -1.156], [-3.038, -2.78, -1.156], [-1.519, -8.908, -1.156], [0.0, -2.78, -1.156], [-4.557, -5.652, -0.616], [-3.038, -11.78, -0.616], [-1.519, -5.652, -0.616], [0.0, -11.78, -0.616], [-4.557, -9.376, 0.616], [-3.038, -3.248, 0.616], [-1.519, -9.376, 0.616], [0.0, -3.248, 0.616], [-4.557, -6.119, 1.156], [-3.038, -12.247, 1.156], [-1.519, -6.119, 1.156], [0.0, -12.247, 1.156], [-4.557, -0.985, 1.445], [-3.038, -7.113, 1.445], [-1.519, -0.985, 1.445], [0.0, -7.113, 1.445], [-4.557, -2.894, 1.775], [-3.038, -9.022, 1.775], [-1.519, -2.894, 1.775], [0.0, -9.022, 1.775], [-4.557, -4.785, 2.462], [-3.038, -10.913, 2.462], [-1.519, -4.785, 2.462], [0.0, -10.913, 2.462], [-4.557, -8.857, 3.178], [-3.038, -2.729, 3.178], [-1.519, -8.857, 3.178], [0.0, -2.729, 3.178], [-4.557, -10.747, 3.866], [-3.038, -4.619, 3.866], [-1.519, -10.747, 3.866], [0.0, -4.619, 3.866], [-4.557, -0.401, 4.196], [-3.038, -6.529, 4.196], [-1.519, -0.401, 4.196], [0.0, -6.529, 4.196], [-4.557, -7.522, 4.484], [-3.038, -1.394, 4.484], [-1.519, -7.522, 4.484], [0.0, -1.394, 4.484], [-4.558, -4.269, 5.022], [-3.043, -10.388, 5.012], [-1.519, -4.27, 5.02], [0.006, -10.388, 5.014], [-4.559, -7.955, 6.263], [-3.041, -1.868, 6.255], [-1.518, -7.988, 6.245], [0.006, -1.874, 6.252], [-3.04, -10.858, 6.791], [-6.07, -10.856, 6.796], [-4.558, -4.714, 6.811], [-1.521, -4.714, 6.809], [-1.516, -11.862, 7.004], [-3.041, -5.709, 7.092], [-6.076, -5.704, 7.103], [-4.555, -11.85, 7.103], [-3.042, -7.618, 7.415], [-6.074, -7.618, 7.418], [-1.515, -1.506, 7.421], [-4.558, -1.511, 7.427], [-3.065, -9.507, 8.07], [-6.051, -9.51, 8.083], [-1.52, -3.388, 8.114], [-4.553, -3.396, 8.129], [-1.516, -7.446, 8.752], [-6.072, -1.324, 8.807], [-3.039, -1.321, 8.816], [-4.564, -7.449, 8.883], [-1.53, -9.388, 9.378], [-3.038, -3.205, 9.545], [-6.062, -3.204, 9.567], [-4.561, -9.302, 9.624], [-1.525, -11.262, 9.623], [-3.022, -5.15, 9.901], [0.01, -5.136, 9.946], [-4.564, -11.248, 9.961], [-3.018, 0.022, 10.133], [-1.501, -6.195, 10.147], [-0.033, 0.001, 10.148], [-4.545, -6.145, 10.264], [-2.956, -9.031, 10.665], [-1.511, -2.913, 10.7], [-0.099, -9.059, 10.683], [-4.548, -2.844, 10.703], [-1.483, -8.198, 12.214], [-1.485, -0.332, 12.449], [-1.774, -4.213, 12.576], [-4.515, -2.412, 12.975], [-4.486, -6.354, 13.173], [-4.572, -10.422, 13.319], [-1.791, -10.366, 14.146], [-1.774, -2.227, 14.431], [-1.888, -6.317, 14.612], [-5.831, -4.325, 14.558], [-5.851, -8.314, 14.682], [-5.856, -0.162, 14.821], [-3.172, -8.496, 15.71], [-3.206, -0.152, 15.67], [-3.253, -4.152, 15.8], [-0.115, -10.329, 16.64], [0.004, -2.298, 16.646], [-0.058, -6.31, 16.703], [-2.942, -10.394, 18.429], [-2.798, -2.217, 18.472], [-2.781, -6.287, 18.47], [0.066, -0.19, 19.589], [0.083, -4.239, 19.581], [0.117, -8.365, 19.555], [-3.25, -0.166, 20.404], [-3.217, -4.258, 20.418], [-3.21, -8.346, 20.426], [-1.24, -10.391, 20.937], [-1.224, -2.213, 21.016], [-1.225, -6.314, 20.931], [-4.52, -10.36, 21.852], [-4.491, -2.221, 21.856], [-4.522, -6.299, 21.847], [-1.694, -0.16, 22.877], [-1.567, -4.298, 22.881], [-1.53, -8.336, 22.864], [-4.432, -0.177, 24.729], [-4.282, -4.356, 24.868], [-4.163, -8.266, 24.837], [-1.203, -2.258, 25.69], [-1.183, -6.289, 25.903], [-1.141, -10.269, 25.752]]}}], "notes_on_the_results": {"notes": ["at electron barriers under 0.31 eV the Fermi level is inside r²SCAN's own conduction band, whose electrons may hold the barrier up", "the search could add or remove atoms at the chemical potentials given, as if from a reservoir, and the interface energy includes what that gained; had the two crystals been their only source, with pure elements left over, the same cells would give 1.46 J/m², or less if those elements reacted in turn", "the valence edge is the highest level on the k-mesh, without spin–orbit coupling, so the gap and the hole barrier may be a little over this method's converged values"]}, "run_times": ["structure search with the learned potential PET-MAD, 5 runs (150 to 227 atoms): 667 to 1,203 s each on 16 vCPUs (AMD EPYC).", "r²SCAN relaxation, 4 runs (150 to 227 atoms): 188 to 1,890 s each on 16 vCPUs (Intel Xeon).", "r²SCAN single point (150 atoms): 575 s on 16 vCPUs (Intel Xeon).", "r²SCAN single point, 3 runs (151 to 227 atoms): 177 to 479 s each on 16 vCPUs (Intel Xeon)."]}